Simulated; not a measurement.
{"formula": "LiYOSe", "space_group": "P4/nmm", "property": "effective masses", "method": {"name": "r²SCAN without spin–orbit coupling or phonons, as the bare bands' conductivity masses, averaged over each edge's carriers at 300 K", "program": "The DFT code and BoltzTraP2 26.3.1", "known_error": "In our tests against HSE06 with spin–orbit coupling, r²SCAN's mean masses were 8% off for the electrons of 12 semiconductors and 13% off for the holes of nine, which were mostly too light."}, "notes": ["A carrier's mass is the harmonic mean over directions.", "The distance to the next band is the least at one k-point, among the states within 0.1 eV of the edge.", "Coordinates of k are in the reciprocal axes of the conventional cell.", "The remaining notes are on the crystal's structure and ground state.", "The gap in r²SCAN is typically 20 to 30% too narrow, by our tests."], "caution": "Some of these results are doubtful; see the notes after them.", "values": {"electron_mass_mₑ": 1.1, "electron_masses_by_direction_mₑ": {"in the ab plane": 1.1, "along c": 1.1}, "electron_density_of_states_mass_mₑ": 2.8, "effective_density_of_conduction_states_at_300_K_per_cm3": 1.2e+20, "conduction_bottom_at": "Γ", "distance_to_the_next_conduction_band_eV": 0.0, "hole_mass_mₑ": 0.71, "hole_masses_by_direction_mₑ": {"in the ab plane": 0.54, "along c": 1.8}, "hole_density_of_states_mass_mₑ": 3.6, "effective_density_of_valence_states_at_300_K_per_cm3": 1.7e+20, "valence_top_at": "near k = (0.23, 0, 0)", "distance_to_the_next_valence_band_eV": 0.0}, "structure": {"origin_choice": 2, "cell": {"a": 3.901, "c": 8.893}, "sites": [["Li", "2a", 0.75, 0.25, 0], ["Y", "2c", 0.25, 0.25, 0.3768], ["O", "2b", 0.75, 0.25, 0.5], ["Se", "2c", 0.25, 0.25, 0.8202]], "relaxed_in": "r²SCAN", "starting_structure": "a calculated one, made by putting other elements into a structure from the Materials Project or the Crystallography Open Database and relaxing it with the learned potential PET-OMat"}, "ground_state": {"method": "r²SCAN", "program": "dft", "energy_above_hull_meV_per_atom": 23, "magnetic_order": "none"}, "notes_on_the_results": {"notes": ["With spin–orbit coupling the valence top is at Γ, so the holes' masses may differ from these."]}, "run_times": {"this_property": ["r²SCAN single point with band energies, 3 runs (8 atoms, 64 k-points): from 8 s (bands at 1 k-point) to 32 s (bands at 212 k-points) on 4 vCPUs (Intel Xeon), summing to 52 s.", "r²SCAN single point with band energies, 4 runs (8 atoms, 64 k-points): from 7 s (bands at 250 k-points) to 9 s (bands at 320 k-points) on 16 vCPUs (Intel Xeon), summing to 32 s.", "BoltzTraP2, band interpolation and Boltzmann transport (8 atoms, 5 bands, 733 irreducible k-points): 22 s on 4 vCPUs (AMD EPYC).", "Together these used 13 vCPU-minutes."]}}